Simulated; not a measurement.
{"conductor": "HfSi2 (C49)", "space_group": "Cmcm (63)", "shape": "a free-standing (001) film", "atoms_in_the_bare_cut's_repeat": "Hf3Si6", "nominal_thickness_nm_at_r²SCAN's_lattice": 0.55, "series": ["The (001) films of HfSi2 (C49)"], "about": "The ballistic conductance counts the channels that are open along the current, with the atoms at rest. It's the most that this perfect periodic structure could pass, with ideal contacts, and isn't a resistivity: a real line conducts far less once it's longer than a mean free path, and roughness can scatter its surface's states most.", "method": "Plane-wave PAW DFT in VASP, in r²SCAN, PBEsol, RPBE and PBEsol+SOC, at 450 eV, with the datasets Si and Hf_pv, about 15 Å of vacuum and no dipole correction. The structure is r²SCAN's, and in PBEsol and RPBE it's scaled evenly to that method's own bulk volume, without being relaxed again. PBEsol+SOC adds spin–orbit coupling to PBEsol's converged potential, without further self-consistency. The self-consistent run, which gives the work function, has a Gaussian smearing of 0.06 eV, and k-points that span 60 Å or more. In its fixed potential we took the bands and their slopes at 816 k-points in r²SCAN, on a mesh that is 3 times as fine near the Fermi level. Our own script then continued each level linearly across its cell of that mesh, found the chemical potential at 300 K, and averaged the number of open channels over the electrons' energies. The bulk's values are calculated likewise, along the same direction. The nominal thickness is that of a layer that holds the conductor's atoms at the bulk's mean volume for an atom. The excess energy is at 0 K, over as much of the bulk crystal as its atoms make. 1 fΩ m² is 10⁻¹⁵ Ω m², and one quantum is 77.5 µS.", "structure_found_by": "It's a flat cut through the crystal. It keeps r²SCAN's bulk lattice along its plane, in the shortest repeat. PBEsol relaxed all its atoms, both as cut and from a shaken start with no symmetry. The shaken one ended no lower, to within 5 meV, so r²SCAN then relaxed the other. Longer repeats and other packings weren't searched, so it needn't be the lowest form, and a real film might reconstruct or break up. r²SCAN's relaxation has 0.1 eV of smearing, and k-points that span 40 Å or more. With those it also tried a start with parallel moments and one with mixed signs. No moment of 0.1 μB stayed that lowers the cell by 3 meV, so the final runs start with no spin.", "tests": "Our sums gave free electrons' exact conductance within 1% in one, two and three dimensions, but they can miscount at a node or a small gap, usually upwards, unless the mesh there is very fine. Several metals' bulk conductances are within about 1% of those that a second code, our DFT code, gave by another method, and CoSi's and CuAl2's within 3%. A finer mesh moved most tested bulks' by at most about 1%. In seven films, of Cu, Ru, Mo, NiAl, MoP, CoSi and NbAs, a cutoff of 600 eV, 5 Å more vacuum, denser k-points or a finer mesh for the bands moved r²SCAN's conductance by at most 1.1%, its excess energy by 0.4% and its work function by 0.03 eV (0.7%). ", "lab_check": "The conductance hasn't been checked against measurements. The work functions missed our check, on 24 clean faces of ten elements, in films of 1.5 nm or more, against Derry, Kern and Worth's recommended values (as arXiv:1902.07811 quotes them). On average r²SCAN's were 0.28 eV (5.9%) off, PBEsol's 0.20 eV (4.2%) and RPBE's 0.41 eV (8.7%), mostly too low, where our mark was 5%. Their changes between faces were 38 to 43% off, against a mark of 35%, though about 89% had the right sign.", "results": {"r²SCAN": {"ballistic_conductance_along": {"[100]": {"in_quanta_of_2e2_over_h_per_nm_of_width": 5.52, "per_area_of_the_cross_section_per_fOhm_m2": 0.784, "the_bulk's_per_fOhm_m2": 0.365, "over_the_bulk's": 2.15, "quanta_with_the_chemical_potential_shifted_by_eV": {"-0.2": 4.81, "-0.1": 5.0, "+0.1": 5.9, "+0.2": 5.57}, "conductivity_over_the_bulk's_if_all_states_had_one_lifetime": 1.93}, "[1-10]": {"in_quanta_of_2e2_over_h_per_nm_of_width": 4.03, "per_area_of_the_cross_section_per_fOhm_m2": 0.572, "the_bulk's_per_fOhm_m2": 0.243, "over_the_bulk's": 2.35, "quanta_with_the_chemical_potential_shifted_by_eV": {"-0.2": 3.79, "-0.1": 3.73, "+0.1": 4.24, "+0.2": 3.82}, "conductivity_over_the_bulk's_if_all_states_had_one_lifetime": 3.08}}, "density_of_states_at_the_chemical_potential_per_eV_and_atom_of_the_conductor": 0.478, "the_bulk's_density_of_states": 0.216, "work_function_eV": 4.35, "excess_energy_eV_per_atom": 0.642, "excess_energy_per_nominal_surface_J_m2": 1.74}, "PBEsol": {"lengths_scaled_by": 0.9942, "ballistic_conductance_along": {"[100]": {"in_quanta_of_2e2_over_h_per_nm_of_width": 5.52, "per_area_of_the_cross_section_per_fOhm_m2": 0.789, "the_bulk's_per_fOhm_m2": 0.375, "over_the_bulk's": 2.1, "quanta_with_the_chemical_potential_shifted_by_eV": {"-0.2": 4.76, "-0.1": 5.06, "+0.1": 5.57, "+0.2": 5.44}, "conductivity_over_the_bulk's_if_all_states_had_one_lifetime": 1.84}, "[1-10]": {"in_quanta_of_2e2_over_h_per_nm_of_width": 4.14, "per_area_of_the_cross_section_per_fOhm_m2": 0.591, "the_bulk's_per_fOhm_m2": 0.259, "over_the_bulk's": 2.29, "quanta_with_the_chemical_potential_shifted_by_eV": {"-0.2": 3.79, "-0.1": 3.89, "+0.1": 4.14, "+0.2": 3.74}, "conductivity_over_the_bulk's_if_all_states_had_one_lifetime": 2.87}}, "density_of_states_at_the_chemical_potential_per_eV_and_atom_of_the_conductor": 0.528, "the_bulk's_density_of_states": 0.227, "work_function_eV": 4.4, "excess_energy_eV_per_atom": 0.686, "excess_energy_per_nominal_surface_J_m2": 1.88}, "RPBE": {"lengths_scaled_by": 1.0101, "ballistic_conductance_along": {"[100]": {"in_quanta_of_2e2_over_h_per_nm_of_width": 5.51, "per_area_of_the_cross_section_per_fOhm_m2": 0.775, "the_bulk's_per_fOhm_m2": 0.379, "over_the_bulk's": 2.04, "quanta_with_the_chemical_potential_shifted_by_eV": {"-0.2": 4.69, "-0.1": 4.95, "+0.1": 5.73, "+0.2": 5.48}, "conductivity_over_the_bulk's_if_all_states_had_one_lifetime": 1.81}, "[1-10]": {"in_quanta_of_2e2_over_h_per_nm_of_width": 4.07, "per_area_of_the_cross_section_per_fOhm_m2": 0.572, "the_bulk's_per_fOhm_m2": 0.25, "over_the_bulk's": 2.29, "quanta_with_the_chemical_potential_shifted_by_eV": {"-0.2": 3.73, "-0.1": 3.8, "+0.1": 4.17, "+0.2": 3.77}, "conductivity_over_the_bulk's_if_all_states_had_one_lifetime": 2.93}}, "density_of_states_at_the_chemical_potential_per_eV_and_atom_of_the_conductor": 0.531, "the_bulk's_density_of_states": 0.244, "work_function_eV": 4.18, "excess_energy_eV_per_atom": 0.56, "excess_energy_per_nominal_surface_J_m2": 1.48}, "PBEsol+SOC": {"lengths_scaled_by": 0.9942, "ballistic_conductance_along": {"[100]": {"in_quanta_of_2e2_over_h_per_nm_of_width": 5.33, "per_area_of_the_cross_section_per_fOhm_m2": 0.762, "the_bulk's_per_fOhm_m2": 0.369, "over_the_bulk's": 2.06, "quanta_with_the_chemical_potential_shifted_by_eV": {"-0.2": 4.7, "-0.1": 5.02, "+0.1": 4.97, "+0.2": 5.07}, "conductivity_over_the_bulk's_if_all_states_had_one_lifetime": 1.75}, "[1-10]": {"in_quanta_of_2e2_over_h_per_nm_of_width": 3.96, "per_area_of_the_cross_section_per_fOhm_m2": 0.566, "the_bulk's_per_fOhm_m2": 0.253, "over_the_bulk's": 2.23, "quanta_with_the_chemical_potential_shifted_by_eV": {"-0.2": 3.55, "-0.1": 3.74, "+0.1": 3.84, "+0.2": 3.52}, "conductivity_over_the_bulk's_if_all_states_had_one_lifetime": 2.78}}, "density_of_states_at_the_chemical_potential_per_eV_and_atom_of_the_conductor": 0.523, "the_bulk's_density_of_states": 0.231}}, "agreement_on_the_conductance_per_area": {"[100]": {"range_across_methods_as_percent_of_their_mean": 4, "it_is": "above the bulk's in every method"}, "[1-10]": {"range_across_methods_as_percent_of_their_mean": 4, "it_is": "above the bulk's in every method"}}, "inside_the_film": {"about": "In r²SCAN. The shares of the conductance along [100] weigh each state by its projections on the atoms' spheres, which favour d orbitals.", "layers": 3, "spacings_of_the_top_layers_in_the_bulk_and_here_A": [[1.819, 1.809], [1.819, 1.809]], "percent_of_the_conductance_by_layer_from_the_top": [["HfSi2", 39.4], ["HfSi2", 21.3], ["HfSi2", 39.4]]}, "structure_in_r²SCAN": {"repeat_A": [[3.6583, 0.0, 0.0], [1.8291, 7.2929, 0.0]], "currents'_directions": {"[100]": [1.0, 0.0, 0.0], "[1-10]": [0.243, -0.97, 0.0]}, "atoms_A": [["Si", 5.487, -0.579, 7.375], ["Si", 3.658, -3.742, 7.578], ["Hf", 1.829, -5.835, 7.519], ["Si", 5.487, 0.761, 9.3], ["Si", 5.487, -3.702, 9.3], ["Hf", 3.658, -1.508, 9.3], ["Si", 5.487, -0.579, 11.225], ["Si", 3.658, -3.742, 11.022], ["Hf", 1.829, -5.835, 11.081]]}, "run_times": ["r²SCAN relaxation of a bulk crystal, in VASP, 2 runs (6 atoms): 126 to 372 s each on 16 vCPUs (AMD EPYC, Intel Xeon).", "r²SCAN bands of a bulk crystal, in VASP (6 atoms): 3,902 s on 32 vCPUs (Intel Xeon).", "PBEsol relaxation of a bulk crystal, in VASP, 2 runs (6 atoms): 68 to 197 s each on 16 vCPUs (Intel Xeon).", "PBEsol bands of a bulk crystal, in VASP (6 atoms): 1,772 s on 32 vCPUs (Intel Xeon).", "RPBE relaxation of a bulk crystal, in VASP, 2 runs (6 atoms): 61 to 312 s each on 16 vCPUs (AMD EPYC).", "RPBE bands of a bulk crystal, in VASP (6 atoms): 1,816 s on 32 vCPUs (AMD EPYC).", "PBEsol bands with spin–orbit coupling of a bulk crystal, in VASP (6 atoms): 18,335 s on 32 vCPUs (AMD EPYC).", "PBEsol relaxation of a film, in VASP, 2 runs (9 atoms): 216 to 438 s each on 16 vCPUs (AMD EPYC).", "r²SCAN relaxation of a film, in VASP (9 atoms): 656 s on 16 vCPUs (Intel Xeon).", "r²SCAN single point of a film, in VASP, 2 runs (9 atoms): 312 to 511 s each on 16 vCPUs (AMD EPYC, Intel Xeon).", "r²SCAN bands of a film, in VASP (9 atoms): 4,610 s on 16 vCPUs (Intel Xeon).", "r²SCAN single point of a bulk crystal, in VASP (6 atoms): 799 s on 16 vCPUs (Intel Xeon).", "PBEsol bands of a film, in VASP (9 atoms): 2,277 s on 16 vCPUs (AMD EPYC).", "PBEsol single point of a bulk crystal, in VASP (6 atoms): 436 s on 16 vCPUs (AMD EPYC).", "RPBE bands of a film, in VASP (9 atoms): 2,356 s on 16 vCPUs (AMD EPYC).", "RPBE single point of a bulk crystal, in VASP (6 atoms): 396 s on 16 vCPUs (AMD EPYC).", "PBEsol bands with spin–orbit coupling of a film, in VASP (9 atoms): 14,363 s on 16 vCPUs (AMD EPYC)."]}